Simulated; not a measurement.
{"formula": "BaRh2Ge2", "space_group": "I4/mmm", "property": "Seebeck coefficient against doping and temperature", "of": {"carriers": "electrons"}, "method": {"name": "Boltzmann equation at a constant relaxation time, on r²SCAN's bands with spin–orbit coupling", "program": "The DFT code and BoltzTraP2 26.3.1", "known_error": "In our tests on six undoped semimetals at 300 K, it had the wrong sign in four, and missed the measured coefficients by 9 to 177 μV/K. In later tests with the DFT code on ScAs and WSi₂, whose bands overlap by over 1 eV, it had the right signs, and missed their small coefficients by up to 7 μV/K. Our only test on a doped crystal whose bands overlap by over 0.1 eV in r²SCAN was Cu₃SbSe₄, which is really a semiconductor, and there it missed measured coefficients by up to 340 μV/K."}, "notes": ["Each mass is that of one parabolic band with as many electrons and the same conductivity or Seebeck coefficient. Those are of the electrons alone, and count the undoped crystal's own among them.", "The values without an axis are for grains of all orientations side by side.", "While one sign of carrier conducts, the coefficient depends on how the relaxation time changes with energy, and not on its length. The second set of values has scattering in proportion to the density of states, which in doped crystals missed measurements by more, nearly always falling short, and sometimes had the wrong sign. Among undoped semimetals it had the measured sign in CoSi, NbP, NbAs, TaAs and ScAs, but on r²SCAN's bands not in Fe₂VAl.", "Doping only moves the Fermi level in the static crystal's bands, which is crude at 10²¹ per cm³. Phonon drag and polarons are left out, and whether the crystal can be so doped or so heated isn't calculated."], "caution": "Some of these results are doubtful; see the notes after them.", "values": {"net_doping_per_cm3": [1e+18, 1e+19, 1e+20, 1e+21], "seebeck_coefficient_microvolt_per_K": {"300 K": [-1, -1, -1, -4], "600 K": [-3, -3, -3, -8], "900 K": [-5, -5, -5, -11]}, "seebeck_coefficient_with_scattering_by_density_of_states_microvolt_per_K": {"300 K": [2, 2, 2, 7], "600 K": [5, 5, 5, 12], "900 K": [8, 9, 9, 16]}, "seebeck_coefficient_by_axis_microvolt_per_K": {"a": {"300 K": [-6, -6, -6, -9], "600 K": [-12, -12, -13, -18], "900 K": [-17, -17, -18, -25]}, "c": {"300 K": [3, 3, 3, 1], "600 K": [6, 6, 6, 4], "900 K": [8, 8, 8, 6]}}, "conductivity_over_relaxation_time_1e18_per_ohm_m_s": {"300 K": [200, 200, 200, 210], "600 K": [210, 210, 210, 210], "900 K": [210, 210, 210, 220]}, "conductivity_over_relaxation_time_by_axis_1e18_per_ohm_m_s": {"a": {"300 K": [150, 150, 150, 170], "600 K": [150, 150, 160, 170], "900 K": [160, 160, 160, 170]}, "c": {"300 K": [310, 310, 300, 300], "600 K": [310, 310, 310, 300], "900 K": [310, 310, 310, 300]}}, "undoped_seebeck_coefficient_microvolt_per_K": {"300 K": -1, "600 K": -3, "900 K": -5}, "undoped_seebeck_coefficient_with_scattering_by_density_of_states_microvolt_per_K": {"300 K": 2, "600 K": 5, "900 K": 8}, "undoped_seebeck_coefficient_by_axis_microvolt_per_K": {"a": {"300 K": -6, "600 K": -12, "900 K": -17}, "c": {"300 K": 3, "600 K": 6, "900 K": 8}}, "undoped_conductivity_over_relaxation_time_1e18_per_ohm_m_s": {"300 K": 200, "600 K": 210, "900 K": 210}, "undoped_conductivity_over_relaxation_time_by_axis_1e18_per_ohm_m_s": {"a": {"300 K": 150, "600 K": 150, "900 K": 160}, "c": {"300 K": 310, "600 K": 310, "900 K": 310}}, "undoped_carriers_of_each_sign_per_cm3": {"300 K": 2e+21, "600 K": 2.1e+21, "900 K": 2.1e+21}, "fermi_level_above_the_conduction_band_bottom_eV": {"300 K": [0.71, 0.71, 0.72, 0.8], "600 K": [0.71, 0.71, 0.72, 0.8], "900 K": [0.7, 0.7, 0.71, 0.79]}, "conductivity_mass_in_electron_masses": {"300 K": [0.8, 0.8, 0.8, 0.84], "600 K": [0.8, 0.8, 0.8, 0.84], "900 K": [0.79, 0.79, 0.8, 0.84]}, "seebeck_mass_in_electron_masses": {"300 K": [0.82, 0.82, 0.84, 1.2], "600 K": [0.9, 0.9, 0.93, 1.2], "900 K": [0.97, 0.98, 1.0, 1.2]}, "highest_power_factor_over_relaxation_time_1e10_W_per_m_K2_s": {"300 K": 0.39, "600 K": 1.3, "900 K": 2.4}, "doping_at_that_power_factor_per_cm3": {"300 K": 1e+21, "600 K": 1e+21, "900 K": 1e+21}, "seebeck_coefficient_at_that_power_factor_microvolt_per_K": {"300 K": -4, "600 K": -8, "900 K": -11}, "overlap_of_these_bands_eV": 1.54}, "structure": {"cell": {"a": 4.186, "c": 12.213}, "sites": [["Ba", "2a", 0, 0, 0], ["Rh", "4d", 0, 0.5, 0.25], ["Ge", "4e", 0, 0, 0.3513]], "relaxed_in": "r²SCAN", "starting_structure": "a calculated one from the Materials Project"}, "ground_state": {"method": "r²SCAN", "program": "dft", "energy_above_hull_meV_per_atom": 0, "magnetic_order": "none"}, "notes_on_the_results": {"notes": ["The undoped crystal's own electrons and holes change the coefficient by 10 μV/K or more up to 10²⁰ per cm³ at 300 K, up to 10²¹ at 600 K and up to 10²¹ at 900 K, and the second set's often at heavier doping and lower temperature too. Those values hang on the overlap, and on giving electrons and holes the same relaxation time. HSE06 gives these bands no gap.", "The bands have an overlap of 1.54 eV, against an overlap of 1.44 eV without spin–orbit coupling. A narrow gap or an overlap can change much with the method, and these results with it.", "Within 0.3 eV of their bottom, the conduction bands have minima at the zone-boundary point k = (0.5, 0.5, 0.5) (2 valleys). Here k is in the reciprocal axes of the conventional cell. Valleys with a barrier of under 15 meV between them count as one.", "BoltzTraP2 interpolated the bands from 778 k-points that symmetry leaves distinct, and misses further points in and around the overlap by about 3 meV.", "If the real crystal has a gap, even HSE06 may leave it too narrow or closed, since the structure was relaxed without one, which can move the bonds that set it.", "The undoped values hang on the overlap, and the coefficient above all on the assumption that electrons and holes have the same relaxation time. At 300, 600 and 900 K the two sets disagree even in its sign, so the bands alone don't settle it.", "The highest power factor is sought among the dopings of 10¹⁷ to 10²¹ per cm³ that give the coefficient the carriers' own sign, and leave the Fermi level within 0.5 eV of the overlap. At 300, 600 and 900 K it is still rising at one of those limits. At 300, 600 and 900 K its coefficient is under 100 μV/K in size, so the carriers' own conduction of heat would leave a poor thermoelectric.", "The remaining notes are on the crystal's structure and ground state.", "Learned potentials relaxed some other structures of this formula and put them higher, and DFT didn't calculate them, so one may still be lower."]}, "run_times": {"this_property": ["r²SCAN+SOC single point with band energies, 4 runs (5 atoms, 512 k-points): from 13 s (bands at 48 k-points) to 27 s (bands at 249 k-points) on 16 vCPUs (AMD EPYC), summing to 90 s.", "BoltzTraP2, band interpolation and Boltzmann transport (5 atoms, 8 bands, 778 irreducible k-points): 42 s on 4 vCPUs (Intel Xeon).", "BoltzTraP2, band interpolation and search for valleys (5 atoms, 8 bands, 778 irreducible k-points): 24 s on 4 vCPUs (Intel Xeon).", "Together these used 28 vCPU-minutes."]}}